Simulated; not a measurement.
{"formula": "NiMnP2O7", "space_group": "C2", "property": "magnetic ground state among collinear orders", "method": {"name": "r²SCAN+U (U = 2.4 eV on Ni and 1.7 eV on Mn)", "program": "dft", "known_error": "On oxides and halides with a U in our tests, it told rightly whether a magnet has a net moment or is an antiferromagnet in 158 of 184, missed measured ordered moments by 0.3 μB on average, and gave an order to 10 of 11 that really have none. Its competing phases and elements may have used one too. Put on one zero, their energies agreed within 0.13 meV per atom in nine of ten, but about one magnetic run in fifty ended in another state."}, "notes": ["The moments are spins alone, and a site's is that within a sphere whose radius is about 0.4 of its atom's shortest bond.", "A label such as O2 counts that element's sites, in the structure's order.", "In our tests on oxides, the gap in r²SCAN with a U missed measured ones by 0.5 eV on average, and was about as often too wide as too narrow."], "caution": "Some of these results are doubtful; see the notes after them.", "structure": {"cell": {"a": 6.536, "b": 8.378, "c": 4.507, "beta": 102.61}, "sites": [["Ni", "2a", 0, 0, 0], ["Mn", "2a", 0, 0.3781, 0], ["P", "4c", 0.2157, 0.6757, 0.4094], ["O", "2b", 0, 0.6331, 0.5], ["O", "4c", 0.1265, 0.1837, 0.2872], ["O", "4c", 0.2023, 0.8316, 0.2365], ["O", "4c", 0.2461, 0.5313, 0.2155]], "relaxed_in": "r²SCAN+U (U = 2.4 eV on Ni and 1.7 eV on Mn)", "starting_structure": "a calculated one from the Materials Project"}, "values": {"magnetic_order": "antiferromagnetic", "kind_of_order_is_decided_in_this_method": true, "net_moment_μB_per_formula_unit": 0.0, "site_moments_μB": {"Ni": [1.75, -1.75], "Mn": [4.24, -4.24], "O2": [0.04, -0.04]}, "list_of_orders": [{"order": "the ground state's order (spins opposed in none of the Mn–Ni pairs at 3.17 Å, all at 3.42 Å and none of the Ni–Ni pairs at 4.51 Å)", "energy_meV_per_magnetic_atom": -2.8}, {"order": "spins opposed in none of the Mn–Ni pairs at 3.17 Å, half at 3.42 Å and all of the Ni–Ni pairs at 4.51 Å", "energy_meV_per_magnetic_atom": -2.3}, {"order": "spins opposed in all of the Mn–Ni pairs at 3.17 Å, all at 3.42 Å and all of the Ni–Ni pairs at 4.51 Å", "energy_meV_per_magnetic_atom": -2.3}, {"order": "Mn opposed to Ni (spins opposed in all of the Mn–Ni pairs at 3.17 Å, all at 3.42 Å and none of the Ni–Ni pairs at 4.51 Å)", "energy_meV_per_magnetic_atom": -0.7}, {"order": "parallel spins", "energy_meV_per_magnetic_atom": 0}]}, "ground_state": {"method": "r²SCAN+U", "program": "dft", "energy_above_hull_meV_per_atom": 0}, "notes_on_the_results": {"notes": ["By their coarse meshes of k-points, the list's energies can be several meV off.", "Spins are parallel out to 3.17 Å, and opposed in all of the Mn–Ni pairs at 3.42 Å and in none of the Mn–Mn pairs at 4.51 Å. The spins form alternating (100) layers, 3.2 Å apart.", "This is the lowest state found from 12 collinear starts. The list's distances and energies, per Ni or Mn atom, are from rougher runs with fewer k-points, on the structure relaxed from parallel spins. With the full k-points, and relaxed only where that promised a gain, this state lies 2.8 meV per Ni or Mn atom below parallel spins. Relaxing this order promised next to no gain, so its structure is the one to which the parallel start relaxed. The list leaves out further states, from −2.3 up."]}}